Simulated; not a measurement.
{"formula": "Zn3SeS2", "space_group": "Cc", "property": "infrared spectrum", "method": {"name": "r²SCAN, from the harmonic vibrations at Γ and the Born charges", "program": "dft", "known_error": "In our tests of r²SCAN on 200 measured infrared and Raman lines of 41 crystals, half of the frequencies were within 1.6% and nine in ten within 7%, soft ones worst, but no intensity was compared with a measurement."}, "notes": ["By symmetry, the optical modes are 16A′ + 17A″, seen in both Raman and infrared spectra.", "Only a few kinds of bond are examined in naming a mode's motion, so it may also stretch others.", "The lines are at their harmonic, transverse frequencies. Stability away from Γ wasn't calculated. Intensities are areas, averaged over directions and for a mole of the formula as it's written. A relative one has the largest as 100. Brackets give the direction of the field that is absorbed. Only the main shares of the kinetic energy are given.", "The remaining notes are on the crystal's structure and ground state.", "The gap in r²SCAN is typically 20 to 30% too narrow, by our tests."], "caution": "Some of these results are doubtful; see the notes after them.", "values": {"infrared_active_lines": 33, "strongest_line_cm-1": 277, "its_intensity_km_per_mol": 328, "total_intensity_km_per_mol": 1476, "highest_polar_longitudinal_frequency_cm-1": 337, "lines": [{"frequency_cm-1": 65, "symmetry": "A″ (∥ b)", "relative_intensity": 0, "raman_active": true, "kinetic_energy": "Zn 63%, Se 25%"}, {"frequency_cm-1": 65, "symmetry": "A′ (⊥ b)", "relative_intensity": 0, "raman_active": true, "kinetic_energy": "Zn 64%, Se 23%"}, {"frequency_cm-1": 79, "symmetry": "A″ (∥ b)", "relative_intensity": 0, "raman_active": true, "kinetic_energy": "Zn 67%, Se 24%"}, {"frequency_cm-1": 84, "symmetry": "A′ (⊥ b)", "relative_intensity": 0, "raman_active": true, "kinetic_energy": "Zn 74%"}, {"frequency_cm-1": 90, "symmetry": "A′ (⊥ b)", "relative_intensity": 0, "raman_active": true, "kinetic_energy": "Zn 78%"}, {"frequency_cm-1": 91, "symmetry": "A″ (∥ b)", "relative_intensity": 0, "raman_active": true, "kinetic_energy": "Zn 79%"}, {"frequency_cm-1": 109, "symmetry": "A″ (∥ b)", "relative_intensity": 0, "raman_active": true, "kinetic_energy": "Zn 79%"}, {"frequency_cm-1": 110, "symmetry": "A′ (⊥ b)", "relative_intensity": 0, "raman_active": true, "kinetic_energy": "Zn 80%"}, {"frequency_cm-1": 113, "symmetry": "A′ (⊥ b)", "relative_intensity": 0, "raman_active": true, "kinetic_energy": "Zn 84%"}, {"frequency_cm-1": 115, "symmetry": "A″ (∥ b)", "relative_intensity": 0, "raman_active": true, "kinetic_energy": "Zn 84%"}, {"frequency_cm-1": 179, "symmetry": "A′ (⊥ b)", "relative_intensity": 0, "raman_active": true, "kinetic_energy": "Zn 91%"}, {"frequency_cm-1": 179, "symmetry": "A″ (∥ b)", "relative_intensity": 1, "raman_active": true, "kinetic_energy": "Zn 91%"}, {"frequency_cm-1": 185, "symmetry": "A″ (∥ b)", "relative_intensity": 0, "raman_active": true, "kinetic_energy": "Zn 94%"}, {"frequency_cm-1": 186, "symmetry": "A′ (⊥ b)", "relative_intensity": 0, "raman_active": true, "kinetic_energy": "Zn 92%"}, {"frequency_cm-1": 187, "symmetry": "A″ (∥ b)", "relative_intensity": 0, "raman_active": true, "kinetic_energy": "Zn 85%"}, {"frequency_cm-1": 210, "symmetry": "A′ (⊥ b)", "relative_intensity": 28, "raman_active": true, "kinetic_energy": "Se 59%, Zn 40%", "motion": "stretches Zn–Se"}, {"frequency_cm-1": 210, "symmetry": "A″ (∥ b)", "relative_intensity": 21, "raman_active": true, "kinetic_energy": "Se 57%, Zn 41%", "motion": "stretches Zn–Se"}, {"frequency_cm-1": 211, "symmetry": "A′ (⊥ b)", "relative_intensity": 49, "raman_active": true, "kinetic_energy": "Se 56%, Zn 43%", "motion": "stretches Zn–Se"}, {"frequency_cm-1": 213, "symmetry": "A″ (∥ b)", "relative_intensity": 16, "raman_active": true, "kinetic_energy": "Se 56%, Zn 44%", "motion": "stretches Zn–Se"}, {"frequency_cm-1": 217, "symmetry": "A′ (⊥ b)", "relative_intensity": 17, "raman_active": true, "kinetic_energy": "Se 56%, Zn 42%", "motion": "stretches Zn–Se"}, {"frequency_cm-1": 221, "symmetry": "A″ (∥ b)", "relative_intensity": 9, "raman_active": true, "kinetic_energy": "Se 58%, Zn 41%", "motion": "stretches Zn–Se"}, {"frequency_cm-1": 277, "symmetry": "A′ (⊥ b)", "relative_intensity": 100, "raman_active": true, "kinetic_energy": "S 75%, Zn 24%", "motion": "stretches Zn–S"}, {"frequency_cm-1": 281, "symmetry": "A″ (∥ b)", "relative_intensity": 90, "raman_active": true, "kinetic_energy": "S 79%, Zn 19%", "motion": "stretches Zn–S"}, {"frequency_cm-1": 284, "symmetry": "A′ (⊥ b)", "relative_intensity": 84, "raman_active": true, "kinetic_energy": "S 76%, Zn 22%", "motion": "stretches Zn–S"}, {"frequency_cm-1": 292, "symmetry": "A′ (⊥ b)", "relative_intensity": 7, "raman_active": true, "kinetic_energy": "S 84%", "motion": "stretches Zn–S"}, {"frequency_cm-1": 292, "symmetry": "A″ (∥ b)", "relative_intensity": 1, "raman_active": true, "kinetic_energy": "S 84%, Zn 15%", "motion": "stretches Zn–S"}, {"frequency_cm-1": 295, "symmetry": "A′ (⊥ b)", "relative_intensity": 4, "raman_active": true, "kinetic_energy": "S 89%", "motion": "stretches Zn–S"}, {"frequency_cm-1": 296, "symmetry": "A″ (∥ b)", "relative_intensity": 4, "raman_active": true, "kinetic_energy": "S 84%, Zn 15%", "motion": "stretches Zn–S"}, {"frequency_cm-1": 312, "symmetry": "A″ (∥ b)", "relative_intensity": 3, "raman_active": true, "kinetic_energy": "S 90%", "motion": "stretches Zn–S"}, {"frequency_cm-1": 316, "symmetry": "A′ (⊥ b)", "relative_intensity": 5, "raman_active": true, "kinetic_energy": "S 87%", "motion": "stretches Zn–S"}, {"frequency_cm-1": 321, "symmetry": "A′ (⊥ b)", "relative_intensity": 5, "raman_active": true, "kinetic_energy": "S 86%", "motion": "stretches Zn–S"}, {"frequency_cm-1": 321, "symmetry": "A″ (∥ b)", "relative_intensity": 1, "raman_active": true, "kinetic_energy": "S 92%", "motion": "stretches Zn–S"}, {"frequency_cm-1": 326, "symmetry": "A″ (∥ b)", "relative_intensity": 2, "raman_active": true, "kinetic_energy": "S 89%", "motion": "stretches Zn–S"}]}, "structure": {"cell": {"a": 6.712, "b": 11.63, "c": 6.71, "beta": 109.46}, "sites": [["Zn", "4a", 0, 0.0828, 0], ["Zn", "4a", 0.0152, 0.2437, 0.5009], ["Zn", "4a", 0.0183, 0.4102, 0.0132], ["Se", "4a", 0.386, 0.0848, 0.1288], ["S", "4a", 0.3857, 0.2524, 0.6301], ["S", "4a", 0.3865, 0.417, 0.1297]], "relaxed_in": "r²SCAN", "starting_structure": "a calculated one from the Alexandria database"}, "ground_state": {"method": "r²SCAN", "program": "dft", "energy_above_hull_meV_per_atom": 6, "magnetic_order": "none"}, "notes_on_the_results": {"notes": ["The second strongest line, at 281 cm⁻¹, is 90% as strong as the strongest, so a small error could make them change places.", "The Born charges, as means over directions and each element's atoms, are 2.02 for Zn, −1.85 for Se and −2.10 for S."]}, "run_times": {"this_property": ["r²SCAN DFPT Γ-point phonons, permittivity and Born charges with their ground state (12 atoms, 4×4×4 k-mesh, further k-points of its own for the field's response): 79 s on 16 vCPUs (AMD EPYC)."]}}